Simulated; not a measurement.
{"material": "amorphous Hf₀.₉Sc₀.₁O₁.₉₅ on AlGaAs₂", "family": "amorphous insulators on silicon, germanium and other cubic channels", "design": {"channel": "AlGaAs2", "host": "Hf", "guest": "Sc", "share": 0.1, "nitrogen": 0}, "what": "one periodic stack of amorphous Hf₀.₉Sc₀.₁O₁.₉₅ and AlGaAs₂(001), with two interfaces", "formula": "Al24Ga24Hf39Sc4As40O96", "method": "A stack is periodic, with two abrupt interfaces on AlGaAs₂(001), and has no native oxide, interlayer, hydrogen or fixed charge. Both of the channel's faces end in Al and Ga. The insulator has just enough extra anions to take the electrons of the faces' cut bonds. The channel is an unstrained, ordered cell of eight atoms, and not a random alloy. The insulator was melted and quenched between the faces by the learned potential PET-MAD, with every mass set to 25 u, under restraints that keep the channel whole, its back bonds free of anions, the anions apart and the film unpolarised. Then r²SCAN relaxed it for up to about eight steps at one k-point, with the channel's inner planes held, and lined up the two sides by the potentials at their atoms. The insulator's edges are medians over 6 cells of the glass alone, which PET-MAD quenched and r²SCAN relaxed. They are from PBE0 with 1/ε∞ of exact exchange, in one snapshot of PET-MAD's zero-point and 300 K vibrations. The channel's edges are HSE06's at r²SCAN's lattice, with the valence edge raised as spin–orbit coupling raises r²SCAN's. The code is our DFT code, but for the channel's lattice and spin–orbit shift and the glass's ε∞, which are VASP's.", "check_against_measurements": {"summary": "This method failed its check, against internal photoemission from one group on 12 channels and photoemission from seven groups on silicon. Between channels, a change in the insulator's conduction edge over the channel's valence edge was 0.68 eV off (root mean square), where 0.5 was allowed and predicting no change gives 0.70. A change of insulator was 0.69 eV off for electrons, against 0.64, and 0.87 for holes, against 0.92. Without silica, both were about twice as far off as predicting no change. Against internal photoemission, the conduction edges of insulators other than silica lay 0.5 eV too low on silicon, on average, and 0.5 eV too high on germanium. Barriers for holes were 0.7 eV too high on average, and Al₂O₃'s and HfO₂'s on silicon 0.9 to 2.3 eV too high. Nine of the alloy channels weren't compared, SiGe among them. The channel's gap, which the barrier for electrons subtracts, is unchecked, as are the density, the permittivity and the bonds.", "properties": {}}, "caveats": ["The potential feels no long-range field, and it sets where the ions near the interface end up, and so the interface's dipole. Melting eight pairs again in r²SCAN moved their mean barriers by up to 0.7 eV, and the standard errors leave that out.", "A stack has a gap if r²SCAN gives it over 0.3 eV at its one k-point. The others are averaged in, and the mean is unsound if they are the majority.", "By our own rule, a cell is partly crystallised if its cations' strongest Bragg peak is over half a perfect crystal's. Glassy ones have 0.15 to 0.4 of it, and some lie between.", "The hybrid's gaps of these glasses can miss those of real films by about 2 eV either way. Silica's is 9.9 eV against a measured 8.9 (Afanas'ev and Stesmans, 2000)."], "this_stack": {"electron_barrier_ev": 1.409, "hole_barrier_ev": 2.916, "r2scan_gap_at_one_k_point_ev": 2.144}, "mean_of_all_stacks": {"electron_barrier_ev": 1.305, "hole_barrier_ev": 3.021, "percent_with_a_gap": 100.0}, "partly_crystallised": false, "strongest_bragg_peak_of_the_cations": 0.371, "mean_atom_of_the_channel_faces": {"bonds_to_insulator_anions": 2.0, "bonds_to_insulator_cations": 0.0, "bonds_along_the_face": 0.0, "share_with_under_four_bonds": 0.0}, "largest_force_left_ev_angstrom": 0.072, "quench_ps": 13.8, "structure_from_learned_potential": {"lattice_angstrom": [[11.347, 0.0, 0.0], [0.0, 11.347, 0.0], [0.0, 0.0, 30.128]], "sites_fractional": [["Al", 0.9756, 0.9493, 0.485], ["Ga", 0.2653, 0.2653, 0.4616], ["Al", 0.994, 0.4598, 0.4696], ["Ga", 0.2574, 0.7778, 0.4739], ["Al", 0.4653, 0.9743, 0.4783], ["Ga", 0.7834, 0.2561, 0.4662], ["Al", 0.4824, 0.464, 0.4758], ["Ga", 0.7608, 0.7443, 0.472], ["As", 0.128, 0.3736, 0.4162], ["As", 0.3847, 0.1196, 0.4235], ["As", 0.1153, 0.8742, 0.4262], ["As", 0.3822, 0.627, 0.4309], ["As", 0.631, 0.3726, 0.4255], ["As", 0.886, 0.1022, 0.4277], ["As", 0.6169, 0.8672, 0.4296], ["As", 0.8816, 0.6125, 0.4266], ["Al", 0.9969, 0.2397, 0.3767], ["Ga", 0.247, 0.0002, 0.3782], ["Al", 0.9994, 0.7457, 0.3778], ["Ga", 0.2561, 0.5093, 0.3772], ["Al", 0.5047, 0.2501, 0.3769], ["Ga", 0.7457, 0.996, 0.3798], ["Al", 0.5005, 0.7458, 0.3787], ["Ga", 0.7486, 0.4997, 0.3771], ["As", 0.1246, 0.125, 0.3296], ["As", 0.3754, 0.375, 0.3296], ["As", 0.1246, 0.625, 0.3296], ["As", 0.3754, 0.875, 0.3296], ["As", 0.6246, 0.125, 0.3296], ["As", 0.8754, 0.375, 0.3296], ["As", 0.6246, 0.625, 0.3296], ["As", 0.8754, 0.875, 0.3296], ["Al", 0.0, 0.0, 0.2825], ["Ga", 0.25, 0.25, 0.2825], ["Al", 0.0, 0.5, 0.2825], ["Ga", 0.25, 0.75, 0.2825], ["Al", 0.5, 0.0, 0.2825], ["Ga", 0.75, 0.25, 0.2825], ["Al", 0.5, 0.5, 0.2825], ["Ga", 0.75, 0.75, 0.2825], ["As", 0.1246, 0.375, 0.2354], ["As", 0.3754, 0.125, 0.2354], ["As", 0.1246, 0.875, 0.2354], ["As", 0.3754, 0.625, 0.2354], ["As", 0.6246, 0.375, 0.2354], ["As", 0.8754, 0.125, 0.2354], ["As", 0.6246, 0.875, 0.2354], ["As", 0.8754, 0.625, 0.2354], ["Al", 0.0, 0.25, 0.1883], ["Ga", 0.25, 0.0, 0.1883], ["Al", 0.0, 0.75, 0.1883], ["Ga", 0.25, 0.5, 0.1883], ["Al", 0.5, 0.25, 0.1883], ["Ga", 0.75, 0.0, 0.1883], ["Al", 0.5, 0.75, 0.1883], ["Ga", 0.75, 0.5, 0.1883], ["As", 0.1246, 0.125, 0.1412], ["As", 0.3754, 0.375, 0.1412], ["As", 0.1246, 0.625, 0.1412], ["As", 0.3754, 0.875, 0.1412], ["As", 0.6246, 0.125, 0.1412], ["As", 0.8754, 0.375, 0.1412], ["As", 0.6246, 0.625, 0.1412], ["As", 0.8754, 0.875, 0.1412], ["Al", 0.9967, 0.0051, 0.0936], ["Ga", 0.2493, 0.2495, 0.0934], ["Al", 0.9973, 0.5017, 0.0917], ["Ga", 0.2486, 0.7502, 0.094], ["Al", 0.5013, 0.9997, 0.0936], ["Ga", 0.748, 0.2543, 0.0925], ["Al", 0.4963, 0.5057, 0.0956], ["Ga", 0.7495, 0.752, 0.093], ["As", 0.1202, 0.3696, 0.0442], ["As", 0.385, 0.1303, 0.0467], ["As", 0.1224, 0.8755, 0.0488], ["As", 0.3804, 0.633, 0.0455], ["As", 0.6179, 0.3849, 0.0491], ["As", 0.8753, 0.1332, 0.0434], ["As", 0.6221, 0.8776, 0.0444], ["As", 0.8762, 0.633, 0.0446], ["Al", 0.021, 0.2254, 0.9922], ["Ga", 0.2438, 0.0116, 0.0071], ["Al", 0.982, 0.7798, 0.9972], ["Ga", 0.2769, 0.4765, 0.0069], ["Al", 0.4966, 0.2708, 0.9983], ["Ga", 0.7688, 0.9861, 0.9998], ["Al", 0.5155, 0.7425, 0.9938], ["Ga", 0.7198, 0.5301, 0.0033], ["O", 0.0096, 0.9684, 0.9021], ["O", 0.2394, 0.5186, 0.9496], ["O", 0.2791, 0.9803, 0.9461], ["O", 0.1672, 0.4524, 0.7743], ["O", 0.7096, 0.2052, 0.5157], ["O", 0.3763, 0.1671, 0.5443], ["O", 0.7996, 0.6983, 0.915], ["Hf", 0.24, 0.0459, 0.5463], ["O", 0.1597, 0.6617, 0.7166], ["O", 0.207, 0.6657, 0.6228], ["O", 0.3224, 0.9271, 0.4991], ["Hf", 0.566, 0.397, 0.8476], ["Hf", 0.6526, 0.5488, 0.5749], ["O", 0.0758, 0.6885, 0.8466], ["O", 0.5414, 0.465, 0.5304], ["O", 0.659, 0.7044, 0.7752], ["Hf", 0.1026, 0.2736, 0.7736], ["O", 0.9222, 0.3307, 0.67], ["O", 0.6154, 0.6374, 0.9726], ["O", 0.4221, 0.9401, 0.8318], ["Sc", 0.2796, 0.9495, 0.6489], ["Hf", 0.3276, 0.1388, 0.7233], ["Hf", 0.1661, 0.58, 0.5634], ["Hf", 0.7704, 0.9284, 0.6386], ["O", 0.0242, 0.2448, 0.8348], ["O", 0.4633, 0.8373, 0.7529], ["O", 0.4254, 0.2864, 0.8669], ["Hf", 0.0616, 0.9653, 0.737], ["O", 0.6806, 0.8567, 0.6918], ["Hf", 0.6114, 0.2397, 0.7494], ["O", 0.0256, 0.1464, 0.7319], ["O", 0.9289, 0.6255, 0.7559], ["O", 0.2708, 0.1855, 0.7911], ["O", 0.7608, 0.4025, 0.587], ["O", 0.0803, 0.4687, 0.5184], ["O", 0.9741, 0.5479, 0.6738], ["Hf", 0.3679, 0.6052, 0.6462], ["Hf", 0.8295, 0.9938, 0.8035], ["Hf", 0.5934, 0.5561, 0.7538], ["O", 0.3724, 0.9806, 0.5926], ["Hf", 0.3733, 0.8948, 0.8949], ["Hf", 0.0604, 0.7053, 0.6604], ["Hf", 0.8568, 0.1893, 0.704], ["O", 0.4332, 0.0289, 0.6816], ["O", 0.6763, 0.1087, 0.7065], ["O", 0.9942, 0.2552, 0.9358], ["O", 0.2224, 0.119, 0.6673], ["Hf", 0.8024, 0.747, 0.7266], ["O", 0.3199, 0.4992, 0.5789], ["Hf", 0.8475, 0.7463, 0.5689], ["Hf", 0.0963, 0.6307, 0.7795], ["O", 0.7333, 0.0199, 0.9402], ["Hf", 0.8709, 0.4593, 0.718], ["O", 0.6686, 0.9521, 0.7812], ["O", 0.4495, 0.566, 0.7129], ["O", 0.9384, 0.3543, 0.7652], ["O", 0.4496, 0.4999, 0.8895], ["O", 0.3801, 0.3581, 0.9771], ["Hf", 0.7373, 0.2295, 0.5763], ["Sc", 0.565, 0.8366, 0.813], ["Hf", 0.0565, 0.3572, 0.8876], ["O", 0.0504, 0.0158, 0.5292], ["O", 0.2881, 0.6631, 0.7866], ["O", 0.9132, 0.9002, 0.5953], ["O", 0.1715, 0.2071, 0.5074], ["O", 0.3497, 0.7777, 0.6746], ["Hf", 0.1388, 0.6316, 0.9114], ["O", 0.9002, 0.0648, 0.6566], ["Hf", 0.3251, 0.4407, 0.7351], ["O", 0.9148, 0.3389, 0.493], ["O", 0.5778, 0.2177, 0.8161], ["O", 0.727, 0.6597, 0.5259], ["Hf", 0.0489, 0.2927, 0.5429], ["O", 0.8884, 0.7751, 0.6696], ["Hf", 0.5116, 0.0759, 0.5775], ["O", 0.5575, 0.2564, 0.5845], ["O", 0.4784, 0.0942, 0.7615], ["Hf", 0.5616, 0.9659, 0.7212], ["Hf", 0.4128, 0.3452, 0.561], ["Hf", 0.1952, 0.2921, 0.6441], ["O", 0.9026, 0.4181, 0.8558], ["O", 0.6667, 0.4084, 0.7875], ["O", 0.8903, 0.9008, 0.7458], ["O", 0.1593, 0.9572, 0.5985], ["O", 0.2817, 0.7331, 0.8874], ["O", 0.0085, 0.5117, 0.9181], ["Hf", 0.3557, 0.6033, 0.844], ["Hf", 0.0076, 0.0469, 0.5984], ["O", 0.1204, 0.8201, 0.7772], ["Sc", 0.918, 0.4799, 0.6163], ["O", 0.3663, 0.3682, 0.4927], ["O", 0.7345, 0.3287, 0.712], ["O", 0.4902, 0.0666, 0.8903], ["O", 0.5854, 0.2179, 0.9572], ["Hf", 0.8276, 0.5247, 0.9033], ["O", 0.2051, 0.2484, 0.9017], ["O", 0.4539, 0.4933, 0.7991], ["O", 0.2756, 0.4667, 0.6724], ["O", 0.8872, 0.8609, 0.8429], ["O", 0.2173, 0.2916, 0.7169], ["O", 0.138, 0.182, 0.5897], ["O", 0.5241, 0.5841, 0.6164], ["O", 0.9167, 0.1951, 0.5729], ["O", 0.7032, 0.3066, 0.8771], ["O", 0.0026, 0.646, 0.5902], ["Hf", 0.0677, 0.8797, 0.8432], ["O", 0.2172, 0.9753, 0.8665], ["O", 0.874, 0.8739, 0.9775], ["O", 0.7061, 0.8214, 0.5952], ["O", 0.7826, 0.451, 0.957], ["O", 0.3459, 0.2917, 0.6194], ["O", 0.2511, 0.9766, 0.7385], ["O", 0.8039, 0.1662, 0.7725], ["O", 0.1235, 0.1104, 0.9829], ["Hf", 0.6155, 0.6984, 0.9036], ["O", 0.8785, 0.8353, 0.5043], ["Hf", 0.4229, 0.1262, 0.8275], ["O", 0.6842, 0.069, 0.6073], ["Hf", 0.8319, 0.2713, 0.8275], ["Hf", 0.6452, 0.1403, 0.9049], ["O", 0.4807, 0.8016, 0.9407], ["O", 0.7987, 0.1078, 0.8561], ["O", 0.6628, 0.8493, 0.8749], ["Hf", 0.2938, 0.7965, 0.7378], ["Sc", 0.831, 0.8832, 0.9078], ["O", 0.6667, 0.5446, 0.8713], ["O", 0.2021, 0.702, 0.522], ["O", 0.2148, 0.4777, 0.8686], ["O", 0.4487, 0.3068, 0.7306], ["O", 0.7931, 0.6088, 0.608], ["O", 0.0702, 0.7362, 0.9537], ["O", 0.0192, 0.013, 0.8027], ["O", 0.4903, 0.7122, 0.8528], ["Hf", 0.3297, 0.3807, 0.9117], ["O", 0.0809, 0.3997, 0.5989], ["Hf", 0.1423, 0.077, 0.9158], ["O", 0.1118, 0.8717, 0.682], ["O", 0.7316, 0.5736, 0.7112], ["O", 0.5532, 0.0021, 0.5233]]}, "structure_after_r2scan": {"lattice_angstrom": [[11.347, 0.0, 0.0], [0.0, 11.347, 0.0], [0.0, 0.0, 30.128]], "sites_fractional": [["Al", 0.973, 0.9529, 0.4841], ["Ga", 0.2624, 0.2674, 0.4611], ["Al", 0.9912, 0.4626, 0.4684], ["Ga", 0.2561, 0.7803, 0.4736], ["Al", 0.4624, 0.9786, 0.4782], ["Ga", 0.7802, 0.2587, 0.4654], ["Al", 0.4804, 0.4669, 0.4748], ["Ga", 0.7585, 0.7475, 0.4716], ["As", 0.1266, 0.3764, 0.4157], ["As", 0.3817, 0.1217, 0.4234], ["As", 0.1144, 0.8758, 0.426], ["As", 0.3805, 0.6299, 0.4308], ["As", 0.6294, 0.3749, 0.425], ["As", 0.8834, 0.1044, 0.4273], ["As", 0.6151, 0.8698, 0.4299], ["As", 0.879, 0.6155, 0.4263], ["Al", 0.9968, 0.2402, 0.3767], ["Ga", 0.2465, 0.0002, 0.3781], ["Al", 0.9994, 0.7464, 0.3777], ["Ga", 0.2565, 0.5101, 0.3769], ["Al", 0.5041, 0.2502, 0.3769], ["Ga", 0.745, 0.9961, 0.3795], ["Al", 0.5007, 0.7468, 0.3786], ["Ga", 0.7488, 0.5002, 0.3767], ["As", 0.1246, 0.125, 0.3296], ["As", 0.3754, 0.375, 0.3296], ["As", 0.1246, 0.625, 0.3296], ["As", 0.3754, 0.875, 0.3296], ["As", 0.6246, 0.125, 0.3296], ["As", 0.8754, 0.375, 0.3296], ["As", 0.6246, 0.625, 0.3296], ["As", 0.8754, 0.875, 0.3296], ["Al", 0.0, 0.0, 0.2825], ["Ga", 0.25, 0.25, 0.2825], ["Al", 0.0, 0.5, 0.2825], ["Ga", 0.25, 0.75, 0.2825], ["Al", 0.5, 0.0, 0.2825], ["Ga", 0.75, 0.25, 0.2825], ["Al", 0.5, 0.5, 0.2825], ["Ga", 0.75, 0.75, 0.2825], ["As", 0.1246, 0.375, 0.2354], ["As", 0.3754, 0.125, 0.2354], ["As", 0.1246, 0.875, 0.2354], ["As", 0.3754, 0.625, 0.2354], ["As", 0.6246, 0.375, 0.2354], ["As", 0.8754, 0.125, 0.2354], ["As", 0.6246, 0.875, 0.2354], ["As", 0.8754, 0.625, 0.2354], ["Al", 0.0, 0.25, 0.1883], ["Ga", 0.25, 0.0, 0.1883], ["Al", 0.0, 0.75, 0.1883], ["Ga", 0.25, 0.5, 0.1883], ["Al", 0.5, 0.25, 0.1883], ["Ga", 0.75, 0.0, 0.1883], ["Al", 0.5, 0.75, 0.1883], ["Ga", 0.75, 0.5, 0.1883], ["As", 0.1246, 0.125, 0.1412], ["As", 0.3754, 0.375, 0.1412], ["As", 0.1246, 0.625, 0.1412], ["As", 0.3754, 0.875, 0.1412], ["As", 0.6246, 0.125, 0.1412], ["As", 0.8754, 0.375, 0.1412], ["As", 0.6246, 0.625, 0.1412], ["As", 0.8754, 0.875, 0.1412], ["Al", 0.9961, 0.0057, 0.0933], ["Ga", 0.2481, 0.2505, 0.0936], ["Al", 0.9963, 0.5025, 0.0916], ["Ga", 0.2478, 0.7511, 0.0943], ["Al", 0.5005, 0.0001, 0.0934], ["Ga", 0.747, 0.2549, 0.093], ["Al", 0.4961, 0.5061, 0.0951], ["Ga", 0.7488, 0.7523, 0.0929], ["As", 0.1187, 0.37, 0.0437], ["As", 0.3829, 0.1314, 0.0465], ["As", 0.121, 0.875, 0.0483], ["As", 0.3788, 0.6345, 0.0449], ["As", 0.6181, 0.3847, 0.0484], ["As", 0.8726, 0.1338, 0.0432], ["As", 0.6198, 0.8758, 0.0437], ["As", 0.8746, 0.6335, 0.0437], ["Al", 0.0173, 0.227, 0.9921], ["Ga", 0.2398, 0.0141, 0.0071], ["Al", 0.98, 0.7815, 0.9966], ["Ga", 0.2748, 0.4784, 0.0066], ["Al", 0.4932, 0.272, 0.9984], ["Ga", 0.7662, 0.9856, 0.9999], ["Al", 0.5131, 0.7415, 0.9925], ["Ga", 0.7175, 0.5311, 0.0021], ["O", 0.0059, 0.9714, 0.9016], ["O", 0.2384, 0.5226, 0.9491], ["O", 0.2755, 0.9848, 0.9458], ["O", 0.1614, 0.4564, 0.7737], ["O", 0.7068, 0.2078, 0.515], ["O", 0.3709, 0.1716, 0.5435], ["O", 0.7958, 0.7015, 0.9136], ["Hf", 0.2349, 0.0495, 0.5455], ["O", 0.1538, 0.6666, 0.716], ["O", 0.2028, 0.6685, 0.6224], ["O", 0.3195, 0.9301, 0.4983], ["Hf", 0.563, 0.398, 0.8466], ["Hf", 0.6491, 0.5525, 0.5742], ["O", 0.0744, 0.6922, 0.8459], ["O", 0.5383, 0.47, 0.5293], ["O", 0.6548, 0.7083, 0.7738], ["Hf", 0.0992, 0.2767, 0.7728], ["O", 0.9166, 0.3354, 0.6695], ["O", 0.6121, 0.6366, 0.9708], ["O", 0.4164, 0.9414, 0.8311], ["Sc", 0.2739, 0.9529, 0.6482], ["Hf", 0.3236, 0.1424, 0.7221], ["Hf", 0.1613, 0.5835, 0.563], ["Hf", 0.7652, 0.9332, 0.6377], ["O", 0.0238, 0.2466, 0.8346], ["O", 0.4595, 0.8404, 0.7518], ["O", 0.4237, 0.2856, 0.8674], ["Hf", 0.0568, 0.9676, 0.7365], ["O", 0.6762, 0.8616, 0.6912], ["Hf", 0.6056, 0.2447, 0.7484], ["O", 0.023, 0.1489, 0.7313], ["O", 0.9238, 0.6283, 0.7552], ["O", 0.2662, 0.1884, 0.7901], ["O", 0.7579, 0.406, 0.5853], ["O", 0.0741, 0.4729, 0.5178], ["O", 0.9689, 0.5522, 0.6733], ["Hf", 0.3636, 0.6083, 0.6459], ["Hf", 0.8251, 0.9935, 0.8033], ["Hf", 0.5875, 0.561, 0.7529], ["O", 0.3661, 0.985, 0.5918], ["Hf", 0.3703, 0.9018, 0.8956], ["Hf", 0.0562, 0.7088, 0.6597], ["Hf", 0.8534, 0.1939, 0.7044], ["O", 0.4307, 0.034, 0.68], ["O", 0.6719, 0.113, 0.7067], ["O", 0.9938, 0.2559, 0.935], ["O", 0.2181, 0.1228, 0.6663], ["Hf", 0.7966, 0.75, 0.7251], ["O", 0.314, 0.5012, 0.5773], ["Hf", 0.844, 0.7506, 0.5685], ["Hf", 0.0918, 0.6347, 0.7791], ["O", 0.7287, 0.0214, 0.9403], ["Hf", 0.8665, 0.4636, 0.718], ["O", 0.6639, 0.9548, 0.7806], ["O", 0.4436, 0.5709, 0.7118], ["O", 0.9338, 0.3545, 0.7642], ["O", 0.4467, 0.5007, 0.8878], ["O", 0.378, 0.3608, 0.977], ["Hf", 0.7329, 0.2327, 0.5754], ["Sc", 0.5597, 0.8395, 0.8123], ["Hf", 0.0558, 0.361, 0.8873], ["O", 0.0476, 0.0192, 0.5283], ["O", 0.2836, 0.6652, 0.7857], ["O", 0.9072, 0.906, 0.5941], ["O", 0.1672, 0.2115, 0.5067], ["O", 0.3434, 0.7817, 0.6741], ["Hf", 0.1386, 0.6356, 0.9112], ["O", 0.8949, 0.0704, 0.6562], ["Hf", 0.3215, 0.4443, 0.7349], ["O", 0.9116, 0.3415, 0.4912], ["O", 0.5694, 0.2211, 0.8143], ["O", 0.7247, 0.6628, 0.5253], ["Hf", 0.0443, 0.2966, 0.542], ["O", 0.8824, 0.7774, 0.6684], ["Hf", 0.5049, 0.0817, 0.5777], ["O", 0.5539, 0.262, 0.5833], ["O", 0.4717, 0.0957, 0.7609], ["Hf", 0.5566, 0.9699, 0.7208], ["Hf", 0.4092, 0.3495, 0.5598], ["Hf", 0.1918, 0.2969, 0.643], ["O", 0.8987, 0.4172, 0.8559], ["O", 0.6582, 0.4138, 0.786], ["O", 0.886, 0.9025, 0.745], ["O", 0.1539, 0.9614, 0.5979], ["O", 0.2811, 0.7365, 0.8859], ["O", 0.0074, 0.5162, 0.9164], ["Hf", 0.3516, 0.6047, 0.8432], ["Hf", 0.0028, 0.0514, 0.5982], ["O", 0.1172, 0.8242, 0.7766], ["Sc", 0.9128, 0.4833, 0.616], ["O", 0.3656, 0.3701, 0.4911], ["O", 0.7313, 0.332, 0.7122], ["O", 0.4854, 0.0647, 0.8901], ["O", 0.579, 0.22, 0.9562], ["Hf", 0.8268, 0.5283, 0.9028], ["O", 0.2037, 0.2519, 0.9019], ["O", 0.4454, 0.493, 0.7972], ["O", 0.2716, 0.4697, 0.6718], ["O", 0.8852, 0.8621, 0.8425], ["O", 0.213, 0.2957, 0.7162], ["O", 0.1335, 0.1864, 0.5889], ["O", 0.5179, 0.586, 0.6151], ["O", 0.9122, 0.1981, 0.5715], ["O", 0.6982, 0.3035, 0.8753], ["O", 0.998, 0.6507, 0.5897], ["Hf", 0.0653, 0.8843, 0.843], ["O", 0.2137, 0.9823, 0.8662], ["O", 0.8715, 0.875, 0.9768], ["O", 0.7016, 0.8247, 0.5949], ["O", 0.7826, 0.4524, 0.9559], ["O", 0.3423, 0.2945, 0.6186], ["O", 0.2467, 0.9791, 0.7364], ["O", 0.8019, 0.1668, 0.7729], ["O", 0.1193, 0.1116, 0.9831], ["Hf", 0.6129, 0.6995, 0.9019], ["O", 0.876, 0.8383, 0.5032], ["Hf", 0.416, 0.1276, 0.8268], ["O", 0.678, 0.073, 0.6068], ["Hf", 0.8328, 0.2679, 0.8284], ["Hf", 0.6398, 0.1405, 0.905], ["O", 0.4779, 0.8017, 0.9393], ["O", 0.7962, 0.1053, 0.8563], ["O", 0.6585, 0.8523, 0.8734], ["Hf", 0.29, 0.7995, 0.7375], ["Sc", 0.828, 0.8868, 0.9077], ["O", 0.6654, 0.5434, 0.8707], ["O", 0.1993, 0.7039, 0.5213], ["O", 0.2129, 0.4791, 0.8683], ["O", 0.444, 0.3095, 0.7285], ["O", 0.7887, 0.6125, 0.6073], ["O", 0.0676, 0.7407, 0.9524], ["O", 0.0146, 0.0155, 0.8023], ["O", 0.4917, 0.7071, 0.8496], ["Hf", 0.3286, 0.3825, 0.9117], ["O", 0.0772, 0.4043, 0.5984], ["Hf", 0.1371, 0.0819, 0.916], ["O", 0.103, 0.8765, 0.6804], ["O", 0.7255, 0.5756, 0.7104], ["O", 0.5478, 0.0076, 0.5237]]}, "definitions": "The barrier for holes is the channel's valence edge less the insulator's, and that for electrons is the insulator's conduction edge less the channel's. By our own rule, the glass's valence edge passes over one filled level for every 20 anions, which in oxides usually puts it 0.2 to 0.7 eV under the highest, and with nitrogen can put it further. Its conduction edge passes over up to as many empty levels that are spread over fewer than ten atoms.", "run_times": ["r²SCAN and HSE06 on the channel's crystal in our DFT code (8 atoms): 41 s on 16 vCPUs (AMD EPYC).", "melt, quench and vibrations of the glass with PET-MAD, 6 runs (106 atoms): 2,211 to 2,326 s each on 4 vCPUs (AMD EPYC).", "r²SCAN relaxation of the glass in our DFT code, 6 runs (106 atoms): 157 to 809 s each on 16 vCPUs (AMD EPYC, Intel Xeon).", "levels of the glass in our DFT code, once with HSE06 and twice with dielectric-dependent PBE0, 6 runs (106 atoms): 526 to 819 s each on 16 vCPUs (AMD EPYC, Intel Xeon).", "melt and quench of the insulator on the channel with PET-MAD, 10 runs (227 atoms): 1,003 to 1,336 s each on 16 vCPUs (AMD EPYC).", "r²SCAN relaxation of the stack in our DFT code, 10 runs (227 atoms): 254 to 584 s each on 16 vCPUs (Intel Xeon)."]}